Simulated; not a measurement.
{"formula": "SrAg6In2", "space_group": "P4/mmm", "property": "electric field gradients and quadrupole couplings", "method": {"name": "r²SCAN", "program": "dft", "known_error": "In our tests on 74 crystals, 83 quadrupole couplings of various elements lay typically 10% from the measured ones, and within 25% four times in five, though small ones can be far off."}, "notes": ["Spin–orbit coupling is left out, which can move the gradients at and beside In. In our tests it moved some heavy elements' by next to nothing, and Bi's in Bi₂Se₃ by over half."], "caution": "Some of these results are doubtful; see the notes after them.", "structure": {"cell": {"a": 4.665, "c": 9.097}, "sites": [["Sr", "1a", 0, 0, 0], ["Ag", "1b", 0, 0, 0.5], ["Ag", "1d", 0.5, 0.5, 0.5], ["Ag", "4i", 0, 0.5, 0.3214], ["In", "2h", 0.5, 0.5, 0.1573]], "relaxed_in": "r²SCAN", "starting_structure": "a calculated one from the Alexandria database"}, "values": {"sites": null}, "ground_state": {"method": "r²SCAN", "program": "dft", "energy_above_hull_meV_per_atom": 55, "magnetic_order": "none"}, "notes_on_the_results": {"notes": ["The gradients are for atoms at rest. Vzz is the tensor's principal value of largest size, in 10²¹ V/m², and η its asymmetry. C_Q is the size of eQVzz/h, for ¹¹⁵In, which has spin 9/2 and Q = +772 mb (Stone, IAEA, INDC(NDS)-0833, 2021). A site's number counts its element's sites in the structure's order. None is given as a value, since a gradient at In didn't settle.", "The gradient at In didn't settle, since its Vzz of about −0.13 changes by 0.44 on a coarser mesh of k-points.", "Vzz at other sites: Sr +0.72, Ag1 +3.88, Ag2 +1.24, Ag3 +3.26.", "At another element's site that isn't called unsure, a coarser mesh of k-points may change the gradient by up to a quarter, or by 0.04 × 10²¹ V/m² where it is small."]}, "run_times": {"this_property": ["r²SCAN single point with electric field gradients (9 atoms, 1,944 k-points): 19 s on 16 vCPUs (Intel Xeon).", "r²SCAN single point with electric field gradients (9 atoms, 968 k-points): 27 s on 4 vCPUs (AMD EPYC).", "Together these used 6.9 vCPU-minutes."]}}